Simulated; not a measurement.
{"formula": "Ba2CaO3", "space_group": "P-3m1", "property": "Seebeck coefficient against doping and temperature", "of": {"carriers": "holes"}, "method": {"name": "Boltzmann equation at a constant relaxation time, on HSE06's bands with spin–orbit coupling, as our own script fitted them to its levels and r²SCAN's", "program": "The DFT code and BoltzTraP2 26.3.1", "known_error": "In our only tests with gaps over 1 eV in r²SCAN, on three oxides and TiCoSb, whose gaps reach 2.2 eV, it fell short of all 14 measured coefficients, typically by a third. Our checks add no k-points between the lines that a note describes, so a value can occasionally be off by several times what they show, above all where many bands cross near an edge, as in a supercell."}, "notes": ["Each mass is that of one parabolic band with as many holes and the same conductivity or Seebeck coefficient.", "The values without an axis are for grains of all orientations side by side.", "While one sign of carrier conducts, the coefficient depends on how the relaxation time changes with energy, and not on its length. The second set of values has scattering in proportion to the density of states, which in doped crystals missed measurements by more, nearly always falling short, and sometimes had the wrong sign.", "Doping only moves the Fermi level in the static crystal's bands, which is crude at 10²¹ per cm³. Phonon drag and polarons are left out, and whether the crystal can be so doped or so heated isn't calculated.", "The remaining notes are on the crystal's structure and ground state.", "The gap in r²SCAN is typically 20 to 30% too narrow, by our tests."], "caution": "Some of these results are doubtful; see the notes after them.", "values": {"net_doping_per_cm3": [1e+18, 1e+19, 1e+20, 1e+21], "seebeck_coefficient_microvolt_per_K": {"300 K": [736, 537, 341, 162], "600 K": [831, 633, 435, 242], "900 K": [880, 682, 484, 288]}, "seebeck_coefficient_with_scattering_by_density_of_states_microvolt_per_K": {"300 K": [671, 472, 276, 98], "600 K": [768, 570, 373, 183], "900 K": [827, 629, 431, 238]}, "seebeck_coefficient_by_axis_microvolt_per_K": {"a": {"300 K": [744, 546, 350, 171], "600 K": [841, 642, 444, 251], "900 K": [888, 689, 491, 295]}, "c": {"300 K": [726, 528, 332, 152], "600 K": [819, 621, 423, 230], "900 K": [869, 671, 473, 277]}}, "conductivity_over_relaxation_time_1e18_per_ohm_m_s": {"300 K": [0.011, 0.11, 1.0, 9.6], "600 K": [0.008, 0.08, 0.79, 7.5], "900 K": [0.0064, 0.064, 0.64, 6.2]}, "conductivity_over_relaxation_time_by_axis_1e18_per_ohm_m_s": {"a": {"300 K": [0.0083, 0.083, 0.83, 7.8], "600 K": [0.0067, 0.067, 0.67, 6.5], "900 K": [0.0057, 0.057, 0.56, 5.5]}, "c": {"300 K": [0.015, 0.15, 1.5, 13], "600 K": [0.01, 0.1, 1.0, 9.6], "900 K": [0.0079, 0.079, 0.79, 7.5]}}, "fermi_level_below_the_valence_band_top_eV": {"300 K": [-0.16, -0.1, -0.04, 0.04], "600 K": [-0.38, -0.26, -0.14, -0.01], "900 K": [-0.62, -0.45, -0.27, -0.08]}, "conductivity_mass_in_electron_masses": {"300 K": [2.7, 2.7, 2.7, 2.9], "600 K": [3.5, 3.5, 3.6, 3.8], "900 K": [4.4, 4.4, 4.4, 4.6]}, "seebeck_mass_in_electron_masses": {"300 K": [6.5, 6.5, 6.6, 6.9], "600 K": [6.8, 6.8, 6.8, 6.9], "900 K": [6.7, 6.7, 6.7, 6.6]}, "highest_power_factor_over_relaxation_time_1e10_W_per_m_K2_s": {"300 K": 25, "600 K": 44, "900 K": 51}, "doping_at_that_power_factor_per_cm3": {"300 K": 1e+21, "600 K": 1e+21, "900 K": 1e+21}, "seebeck_coefficient_at_that_power_factor_microvolt_per_K": {"300 K": 162, "600 K": 242, "900 K": 288}, "gap_of_these_bands_eV": 3.64}, "structure": {"cell": {"a": 3.728, "c": 9.281}, "sites": [["Ba", "2d", "1/3", "2/3", 0.3205], ["Ca", "1a", 0, 0, 0], ["O", "1b", 0, 0, 0.5], ["O", "2d", "1/3", "2/3", 0.8585]], "relaxed_in": "r²SCAN", "starting_structure": "a calculated one from the Open Quantum Materials Database"}, "ground_state": {"method": "r²SCAN", "program": "dft", "energy_above_hull_meV_per_atom": 89, "magnetic_order": "none"}, "notes_on_the_results": {"notes": ["The bands are r²SCAN's, corrected by a fit to HSE06's own levels at 58 k-points. Near the edges the fit misses a point that is left out of it by about 2 meV, on average.", "The bands have a gap of 3.64 eV, against a gap of 2.69 eV in r²SCAN with spin–orbit coupling.", "Within 0.3 eV of their top, the valence bands have maxima at L (3 valleys), at a point near k = (0, 0.46, 0.12) (6 valleys, 0.14 eV lower), at Γ (one valley, 0.16 eV lower), at a point near k = (0.17, 0, 0.38) (6 valleys, 0.20 eV lower) and further off at other points. Here k is in the reciprocal axes of the conventional cell. Valleys with a barrier of under 15 meV between them count as one. Where two bands cross, the interpolation can make the crossing look like a valley.", "The sums count the calculated bands' states within 1.2 eV of the band edges, with BoltzTraP2's limit on the Fermi function's argument (fd._FD_XMAX) set to 60. For the second set, our script finds the mean squared velocity at each energy in bins of 0.005 meV, on up to eight randomly shifted k-meshes.", "BoltzTraP2 interpolated the bands from 479 k-points that symmetry leaves distinct, and misses further points near the edges by about 1 meV. The crystal's lattice planes lie up to 9.3 Å apart, so each k-point near a band edge was put on a line of 16 across the zone, at right angles to those planes. As a check, the sums were repeated with lines of half as many, and with a Fourier series that is smoother from one line to the next, each time with other random shifts. That changes the given tables of Seebeck coefficients and conductivities by 2% or less, with a coefficient's size taken as at least 86 μV/K and at most 500.", "The highest power factor is sought among the dopings of 10¹⁷ to 10²¹ per cm³ that give the coefficient the carriers' own sign, and leave the Fermi level within 0.5 eV of the gap. At 300, 600 and 900 K it is still rising at one of those limits."]}, "run_times": {"this_property": ["r²SCAN+SOC single point with band energies, 2 runs (6 atoms, 72 k-points): 8 s (bands at 50 k-points) and 12 s (bands at 124 k-points) on 16 vCPUs (AMD EPYC).", "r²SCAN+SOC single point with band energies, 2 runs (6 atoms, 72 k-points): 9 s (bands at 10 k-points) and 12 s (bands at 34 k-points) on 4 vCPUs (AMD EPYC).", "Gaussian-process model of a hybrid's correction to the bands, 3 runs: 1 to 2 s each on 4 vCPUs (AMD EPYC), summing to 5 s.", "HSE06+SOC single point with band energies, 2 runs (6 atoms, 50 k-points, light settings): 35 s (bands at 20 k-points) and 43 s (bands at 28 k-points) on 16 vCPUs (AMD EPYC).", "r²SCAN+SOC single point with band energies, 2 runs (6 atoms, 72 k-points): 11 s (bands at 157 k-points) and 11 s (bands at 156 k-points) on 16 vCPUs (Intel Xeon).", "BoltzTraP2, band interpolation and Boltzmann transport, 3 runs (6 atoms, 9 bands): from 22 s (479 irreducible k-points) to 27 s (295 irreducible k-points) on 4 vCPUs (AMD EPYC), summing to 74 s.", "BoltzTraP2, band interpolation and search for valleys (6 atoms, 9 bands, 172 irreducible k-points): 5 s on 4 vCPUs (AMD EPYC).", "Together these used 39 vCPU-minutes."]}}